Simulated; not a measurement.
{"formula": "TaCo3In2", "space_group": "P4/mmm", "property": "electric field gradients and quadrupole couplings", "method": {"name": "r²SCAN", "program": "dft", "known_error": "In our tests on 74 crystals, none a known magnet or with a U, 83 quadrupole couplings lay typically 10% from the measured ones, but small ones can be far off, and in four salts with nearly degenerate d orbitals Fe's Mössbauer splittings were mostly 1.6 to 3 times too large."}, "notes": ["The gradients are for atoms at rest. Vzz is the tensor's principal value of largest size. A coupling is the size of eQVzz/h, for the isotope's tabulated quadrupole moment Q (Stone, IAEA, INDC(NDS)-0833, 2021). A site's number counts its element's sites in the structure's order.", "Spin–orbit coupling is left out, which can move the gradients at and beside Ta and In. In our tests it moved some heavy elements' by next to nothing, and Bi's in Bi₂Se₃ by over half.", "The gradients are those of the magnetic state, whose order, uneven filling of the orbitals or slight distortion can give a site a gradient or an asymmetry that the structure's symmetry forbids. Where it makes a site's atoms differ, the largest is given. An NQR line leaves out the hyperfine field of that order, which would split it.", "The remaining notes are on the crystal's structure and ground state.", "r²SCAN puts the magnetic metals Cr, Fe and Co too low in energy beside many of their compounds, so one that has been made can seem unstable, most of all where that element is among its competing phases.", "r²SCAN can give a metal moments that are too large, or that the real one lacks, and can choose the wrong order."], "caution": "Some of these results are doubtful; see the notes after them.", "values": {"sites": {"Ta": {"Vzz_1e21_V_per_m2": 17.3, "asymmetry": 0.0, "isotope": "181Ta", "quadrupole_coupling_size_MHz": 1326, "highest_NQR_line_MHz": 284}, "Co1": {"Vzz_1e21_V_per_m2": 3.56, "asymmetry": 0.0, "isotope": "59Co", "quadrupole_coupling_size_MHz": 36.1, "highest_NQR_line_MHz": 7.74}, "Co2": {"Vzz_1e21_V_per_m2": -4.88, "asymmetry": 0.0, "isotope": "59Co", "quadrupole_coupling_size_MHz": 49.6, "highest_NQR_line_MHz": 10.6}, "In": {"Vzz_1e21_V_per_m2": -4.67, "asymmetry": 0.0, "Vzz_axis": "along c", "isotope": "115In", "quadrupole_coupling_size_MHz": 87.1, "highest_NQR_line_MHz": 14.5}}}, "structure": {"cell": {"a": 3.115, "c": 9.208}, "sites": [["Ta", "1a", 0, 0, 0], ["Co", "1d", 0.5, 0.5, 0.5], ["Co", "2h", 0.5, 0.5, 0.1483], ["In", "2g", 0, 0, 0.3321]], "relaxed_in": "r²SCAN", "starting_structure": "a guess, made by putting other elements into a known structure and scaling its cell"}, "ground_state": {"method": "r²SCAN", "program": "dft", "energy_above_hull_meV_per_atom": 89, "magnetic_order": "antiferromagnetic"}, "notes_on_the_results": {"notes": ["By Löwdin's projections, In's p orbital along the axis of Vzz holds 0.89 electrons, and the two across it 0.80 each on average. These counts move charge from anions to cations, so they compare only between sites with like neighbours, and to about 0.03 electron. In our tests an imbalance of under 0.2 electron followed the gradient poorly.", "At Ta, Co1 and Co2, a coarser mesh of k-points may change the gradient by up to a quarter, or by 0.04 × 10²¹ V/m² where it is small."]}, "run_times": {"this_property": ["r²SCAN single point with electric field gradients, 2 runs (12 atoms, spin-polarised): 33 s (484 k-points) and 60 s (1,200 k-points) on 16 vCPUs (AMD EPYC).", "r²SCAN single point (12 atoms, 512 k-points, spin-polarised): 37 s on 16 vCPUs (AMD EPYC).", "Together these used 35 vCPU-minutes."]}}